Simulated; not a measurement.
{"formula": "Y2Ni2Ag", "space_group": "P4/mbm", "property": "Bader charges", "method": {"name": "r²SCAN, with Bader's analysis of the density", "program": "our DFT code", "known_error": "In our tests on over 100 crystals, our DFT code's and VASP's mean charges of an element differed by 0.01 e in the median, and by about 0.3 e at most, in perchlorates, where our DFT code's match a calculation with all the electrons."}, "notes": ["A Bader charge is not an oxidation state: in a salt it's usually smaller, and in an alloy it also counts how the atoms share the space.", "Our own script averages the atoms' charges, and gives any maximum of the density on a bond between two like atoms of a non-metal or metalloid to those atoms.", "Electrons between the atoms, as in an electride, count as an atom's unless the density has a maximum there."], "values": {"mean_charges_e": {"Y": 1.6, "Ni": -1.15, "Ag": -0.91}, "mean_basin_volumes_Å3": {"Y": 15.5, "Ni": 19.8, "Ag": 25.4}}, "structure": {"cell": {"a": 7.256, "c": 3.651}, "sites": [["Y", "4g", 0.1786, 0.6786, 0], ["Ni", "4h", 0.3838, 0.8838, 0.5], ["Ag", "2b", 0, 0, 0.5]], "relaxed_in": "r²SCAN", "starting_structure": "a calculated one from the Open Quantum Materials Database"}, "ground_state": {"method": "r²SCAN", "program": "our DFT code", "energy_above_hull_meV_per_atom": 22, "magnetic_order": "none"}, "notes_on_the_results": {"notes": ["The remaining notes are on the crystal's structure and ground state.", "The crystal lies 22 meV per atom above another structure of this formula, one from Alexandria in space group Cmmm."]}, "run_times": {"this_property": ["Our DFT code, r²SCAN single point with Bader charges (10 atoms, 448 k-points): 38 s on 4 vCPUs (Intel Xeon)."]}}